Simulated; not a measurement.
{"formula": "LiAcAgGe2", "space_group": "I-4m2", "property": "relaxed structure and formation energy", "method": {"name": "r²SCAN", "program": "dft", "known_error": "On alloys and other crystals with few anions or none in our tests, it missed measured formation enthalpies by 0.05 eV per atom and volumes by 1.5% on average."}, "notes": ["A learned potential took the relaxation's first steps, and DFT finished it. No distortion of lower symmetry was looked for, except any that an order of spins or orbitals brings, so the crystal may be unstable against one.", "The values with spin–orbit coupling rest on a further run, with no atom moved. All the others leave it out.", "The hull is built from a list of measured and predicted phases of these elements, in the same method. Most of those were relaxed by a learned potential and then loosely by DFT, which in a few left the potential's cell as it was.", "In our tests the cohesive energies of 22 transition metals missed by 0.4 eV per atom on average, and a compound carries its elements' errors in proportion.", "The states at the Fermi level are averaged over about 0.1 eV.", "The formation energy is relative to bcc Li, fcc Ac, fcc Ag and diamond Ge.", "Our list of phases has no other structure of this formula, so none was compared.", "Actinium has no stable isotope, so this crystal is radioactive."], "structure": {"cell": {"a": 4.428, "c": 11.019}, "sites": [["Li", "2a", 0, 0, 0], ["Ac", "2c", 0, 0.5, 0.25], ["Ag", "2b", 0, 0, 0.5], ["Ge", "4f", 0, 0.5, 0.6361]], "relaxed_in": "r²SCAN", "before_relaxation": {"source": "a calculated one from the Alexandria database", "space_group": "I-4m2", "cell": {"a": 4.437, "c": 11.082}, "sites": [["Li", "2a", 0, 0, 0], ["Ac", "2c", 0, 0.5, 0.25], ["Ag", "2b", 0, 0, 0.5], ["Ge", "4f", 0, 0.5, 0.6356]]}}, "values": {"formation_energy_eV_per_atom": -0.607, "energy_above_hull_meV_per_atom": 0, "cohesive_energy_eV_per_atom": 3.75, "band_gap_eV": 0.0, "states_at_fermi_level_per_eV_per_atom": 0.26, "unenhanced_sommerfeld_coefficient_mJ_per_K2_per_mol_of_atoms": 0.62, "density_g_per_cm3": 7.49, "volume_Å3_per_atom": 21.6, "magnetic_order": "none", "formation_energy_with_spin_orbit_eV_per_atom": -0.607, "band_gap_with_spin_orbit_eV": 0.0, "states_at_fermi_level_with_spin_orbit_per_eV_per_atom": 0.26, "dimensions_of_bonding": 3, "is_polar": false, "nearest_neighbours_Å": {"Ge–Ge": 2.51, "Ag–Ge": 2.67, "Li–Ge": 2.67, "Ac–Ge": 3.37}, "neighbours": {"Li": "4 Ge at 2.67 Å, 4 Ag at 3.13 Å and 4 Ac at 3.53 Å", "Ac": "8 Ge at 3.37 Å, 4 Li at 3.53 Å and 4 Ag at 3.53 Å", "Ag": "4 Ge at 2.67 Å, 4 Li at 3.13 Å and 4 Ac at 3.53 Å", "Ge": "1 Ge at 2.51 Å, 2 Li at 2.67 Å, 2 Ag at 2.67 Å and 4 Ac at 3.37 Å"}, "lowest_mixture_of_other_formulas": [{"formula": "LiAcGe2", "space_group": "Pnma", "share_of_atoms": 0.8, "formation_energy_eV_per_atom": -0.728, "structure_is_by_analogy": true}, {"formula": "Ag", "share_of_atoms": 0.2}], "energy_above_that_mixture_meV_per_atom": -25}, "notes_on_the_results": {"notes": ["The relaxed crystal is itself among the listed phases, one from Alexandria.", "No lower state came from starting with parallel spins."]}, "run_times": {"relaxation_and_ground_state": ["The learned potential PET-MAD, first guess at the structure, which DFT may not use (5 atoms): 11 s on 4 vCPUs (Intel Xeon).", "r²SCAN single point, 5 runs (5 atoms): from 11 s (288 k-points, light settings) to 55 s (288 k-points, spin-polarised, light settings) on 4 vCPUs (Intel Xeon), summing to 2.5 min.", "r²SCAN relaxation (5 atoms, 400 k-points, 5 steps): 1.8 min on 4 vCPUs (Intel Xeon).", "r²SCAN single point with band energies (5 atoms, 400 k-points, bands at 184 k-points): 54 s on 4 vCPUs (Intel Xeon).", "r²SCAN single point with density of states (5 atoms, 243 k-points, 1,944-point k-mesh for the density of states): 32 s on 4 vCPUs (Intel Xeon).", "r²SCAN+SOC single point with density of states (5 atoms, 243 k-points, 1,944-point k-mesh for the density of states): 35 s on 16 vCPUs (Intel Xeon).", "Together these used 33 vCPU-minutes."]}}